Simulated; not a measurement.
{"formula": "C6H8N2O2", "space_group": "P2_1/c", "property": "effective masses", "method": {"name": "r²SCAN+rVV10 without spin–orbit coupling or phonons, as the bare bands' conductivity masses, averaged over each edge's carriers at 300 K", "program": "The DFT code and BoltzTraP2 26.3.1"}, "notes": ["A carrier's mass is the harmonic mean over directions.", "The distance to the next band is the least at one k-point, among the states within 0.1 eV of the edge.", "Coordinates of k are in the reciprocal axes of the conventional cell.", "The remaining notes are on the crystal's structure and ground state.", "In a crystal of molecules, the gap in r²SCAN+rVV10 was typically 35 to 45% narrower than by G₀W₀ in our tests."], "caution": "The crystal's structure or ground state is in some doubt; see the notes after the results.", "values": {"electron_mass_mₑ": 3.6, "electron_masses_by_direction_mₑ": {"at 3° from the normal to the ab plane": 2.4, "along b": 3.6, "at 3° from a": 7.3}, "electron_density_of_states_mass_mₑ": 5.5, "effective_density_of_conduction_states_at_300_K_per_cm3": 3.2e+20, "conduction_bottom_at": "near k = (0.26, 0, −0.38)", "distance_to_the_next_conduction_band_eV": 0.0, "hole_mass_mₑ": 3.5, "hole_masses_by_direction_mₑ": {"at 2° from a": 1.4, "along b": 12, "at 2° from the normal to the ab plane": 14}, "hole_density_of_states_mass_mₑ": 4.4, "effective_density_of_valence_states_at_300_K_per_cm3": 2.3e+20, "valence_top_at": "zone-boundary point k = (0.5, 0, 0)", "distance_to_the_next_valence_band_eV": 0.0}, "structure": {"cell": {"a": 3.888, "b": 8.848, "c": 8.866, "beta": 101.55}, "sites": [["C", "4e", 0.0715, 0.1523, 0.0071], ["C", "4e", 0.1512, 0.1845, 0.521], ["C", "4e", 0.1836, 0.5924, 0.607], ["H", "4e", 0.0151, 0.6234, 0.0725], ["H", "4e", 0.1099, 0.142, 0.6319], ["H", "4e", 0.3402, 0.6637, 0.694], ["H", "4e", 0.4258, 0.1627, 0.5173], ["O", "4e", 0.4962, 0.6099, 0.2777], ["N", "4e", 0.2592, 0.0575, 0.1154]], "relaxed_in": "r²SCAN+rVV10", "starting_structure": "a measured one from the Crystallography Open Database"}, "ground_state": {"method": "r²SCAN+rVV10", "program": "dft", "energy_above_hull_meV_per_atom": 370, "magnetic_order": "none"}, "notes_on_the_results": {"notes": ["The remaining notes are on the crystal's structure and ground state.", "Another structure of this formula, a measured one (COD 7052009) in space group P-1, made of separate C₆H₈O₂N₂ molecules whose atoms are bonded differently, lies 255 meV per atom below the crystal."], "on_the_method": {"known_error": "We have no test on crystals of molecules or on bands as narrow as its electrons' and holes', whose masses depend strongly on the functional, and whose real carriers often hop as small polarons."}}, "run_times": {"this_property": ["r²SCAN+rVV10 single point with band energies, 6 runs (36 atoms, 45 k-points): from 5 s (bands at 1 k-point) to 21 s (bands at 320 k-points) on 16 vCPUs (AMD EPYC), summing to 89 s.", "BoltzTraP2, band interpolation and Boltzmann transport (36 atoms, 4 bands, 477 irreducible k-points): 4 s on 4 vCPUs (AMD EPYC).", "Together these used 24 vCPU-minutes."]}}